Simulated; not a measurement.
{"formula": "C15H10N4", "space_group": "P-1", "property": "effective masses", "method": {"name": "r²SCAN+rVV10 without spin–orbit coupling or phonons, as the bare bands' conductivity masses, averaged over each edge's carriers at 300 K", "program": "The DFT code and BoltzTraP2 26.3.1"}, "notes": ["A carrier's mass is the harmonic mean over directions.", "The distance to the next band is the least at one k-point, among the states within 0.1 eV of the edge.", "Values are capped at 50 mₑ. A heavier mass is only rough, and the interpolation's noise can make it far too light.", "Coordinates of k are in the reciprocal axes of the conventional cell."], "caution": "Some of these results are doubtful; see the notes after them.", "structure": {"cell": {"a": 6.847, "b": 6.924, "c": 13.984, "alpha": 81.61, "beta": 90.38, "gamma": 71.29}, "sites": [["C", "2i", -0.0217, 0.2743, 0.0976], ["C", "2i", 0.0562, 0.1993, 0.7611], ["C", "2i", 0.0568, 0.7366, 0.9871], ["C", "2i", 0.0284, 0.2814, 0.1917], ["C", "2i", 0.0821, 0.2118, 0.8568], ["C", "2i", 0.0872, 0.7523, 0.0828], ["C", "2i", 0.0013, 0.7853, 0.4391], ["C", "2i", 0.1292, 0.6914, 0.7405], ["C", "2i", 0.142, 0.7773, 0.2805], ["C", "2i", 0.2284, 0.2619, 0.2261], ["C", "2i", 0.269, 0.2758, 0.3231], ["C", "2i", 0.284, 0.7342, 0.1232], ["C", "2i", 0.3107, 0.7462, 0.2189], ["C", "2i", 0.3882, 0.2279, 0.1614], ["C", "2i", 0.3736, 0.7477, 0.4188], ["H", "2i", 0.129, 0.0715, 0.578], ["H", "2i", -0.0539, 0.6554, 0.4336], ["H", "2i", 0.1888, 0.1693, 0.7171], ["H", "2i", 0.058, 0.7712, 0.5133], ["H", "2i", 0.2339, 0.1911, 0.8881], ["H", "2i", 0.4128, 0.7089, 0.0767], ["H", "2i", 0.3615, 0.7603, 0.4951], ["H", "2i", 0.4633, 0.7267, 0.2485], ["H", "2i", 0.5231, 0.4061, 0.5885], ["H", "2i", 0.4403, 0.863, 0.3854], ["N", "2i", 0.1687, 0.7837, 0.3753], ["N", "2i", 0.2534, 0.6718, 0.6837], ["N", "2i", 0.297, 0.2867, 0.4038], ["N", "2i", 0.4876, 0.8019, 0.8956]], "relaxed_in": "r²SCAN+rVV10", "starting_structure": "a measured one from the Crystallography Open Database"}, "values": {"electron_mass_mₑ": 9.0, "electron_masses_by_direction_mₑ": {"at 8° from b": 4.3, "at 3° from [1−11]": 12, "at 23° from the normal to the bc plane": "over 50"}, "electron_density_of_states_mass_mₑ": 8.4, "effective_density_of_conduction_states_at_300_K_per_cm3": 6.1e+20, "conduction_bottom_at": "near k = (0.22, 0.47, 0.34)", "distance_to_the_next_conduction_band_eV": 0.16, "hole_mass_mₑ": 6.0, "hole_masses_by_direction_mₑ": {"at 12° from c": 2.4, "at 15° from b": 18, "at 10° from the normal to the bc plane": 31}, "hole_density_of_states_mass_mₑ": 8.1, "effective_density_of_valence_states_at_300_K_per_cm3": 5.7e+20, "valence_top_at": "near k = (−0.21, 0.17, 0.57)", "distance_to_the_next_valence_band_eV": 0.19}, "ground_state": {"method": "r²SCAN+rVV10", "program": "dft", "energy_above_hull_meV_per_atom": 367, "magnetic_order": "none"}, "notes_on_the_results": {"notes": ["Electrons, whose edge lies at a point near k = (0.22, 0.47, 0.34): 4.30 mₑ at 8° from b, 11.5 at 3° from [1−11] and 72 at 23° from the normal to the bc plane, with a harmonic mean of 9.00. Their density-of-states mass, with all bands and valleys, is 8.43 mₑ. At the edge's own wavevector, the next band lies 0.36 eV higher. Among the states within 0.1 eV of the edge, that vertical distance falls to about 0.16 eV.", "HSE06 puts the conduction bottom at zone-boundary point k = (0.5, 0.5, 0), so the electrons' masses may differ from these.", "The remaining notes are on the crystal's structure and ground state.", "The crystal's relaxation moved far from the starting structure.", "Its volume ends 7% smaller than in the measured structure from which it began. The calculation leaves out thermal and zero-point expansion.", "In our tests on crystals of molecules, so narrow a gap in r²SCAN+rVV10 was typically 25 to 40% narrower than HSE06's, which may itself be too narrow."], "on_the_method": {"known_error": "We have no test on crystals of molecules or on bands as narrow as its electrons' and holes', whose masses depend strongly on the functional, and whose real carriers often hop as small polarons."}}, "run_times": {"this_property": ["r²SCAN+rVV10 single point with band energies, 6 runs (58 atoms, 40 k-points): from 19 s (bands at 2 k-points) to 82 s (bands at 320 k-points) on 16 vCPUs (Intel Xeon), summing to 4.6 min.", "BoltzTraP2, band interpolation and Boltzmann transport (58 atoms, 4 bands, 361 irreducible k-points): 4 s on 4 vCPUs (Intel Xeon).", "Together these used 74 vCPU-minutes."]}}